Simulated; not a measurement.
{"formula": "Rb2TiI6", "space_group": "Fm-3m", "property": "effective masses", "method": {"name": "r²SCAN+rVV10 without spin–orbit coupling or phonons, as the bare bands' conductivity masses, averaged over each edge's carriers at 300 K", "program": "The DFT code and BoltzTraP2 26.3.1", "known_error": "In our tests against HSE06 with spin–orbit coupling, r²SCAN's mean masses were 8% off for the electrons of 12 semiconductors and 13% off for the holes of nine, which were mostly too light."}, "notes": ["The distance to the next band is the least at one k-point, among the states within 0.1 eV of the edge.", "Spin–orbit coupling on its heavy atoms can change the masses markedly.", "Spin–orbit coupling splits a degenerate valence top, and in our tests on nine cubic crystals made the holes' density-of-states mass 1.8 times lighter.", "The remaining notes are on the crystal's structure and ground state.", "With spin–orbit coupling a gap in r²SCAN+rVV10 is usually too narrow, so it needn't be nearer the real one than the gap without."], "caution": "The crystal's structure or ground state is in some doubt; see the notes after the results.", "structure": {"cell": {"a": 11.277}, "sites": [["Rb", "8c", 0.25, 0.25, 0.25], ["Ti", "4a", 0, 0, 0], ["I", "24e", 0.244, 0, 0]], "relaxed_in": "r²SCAN+rVV10", "starting_structure": "a calculated one, made by putting other elements into a structure from the Materials Project or the Crystallography Open Database and relaxing it with the learned potential PET-OMat"}, "values": {"electron_mass_mₑ": 1.8, "electron_density_of_states_mass_mₑ": 6.0, "effective_density_of_conduction_states_at_300_K_per_cm3": 3.7e+20, "conduction_bottom_at": "X", "distance_to_the_next_conduction_band_eV": 0.0, "hole_mass_mₑ": 1.0, "hole_density_of_states_mass_mₑ": 4.0, "effective_density_of_valence_states_at_300_K_per_cm3": 2e+20, "valence_top_at": "Γ", "distance_to_the_next_valence_band_eV": 0.0}, "ground_state": {"method": "r²SCAN+rVV10", "program": "dft", "energy_above_hull_meV_per_atom": 0, "magnetic_order": "none"}, "notes_on_the_results": {"notes": ["Three bands meet at the valence top, to within 5 meV.", "The remaining notes are on the crystal's structure and ground state.", "At its size, the gap in r²SCAN+rVV10 is typically 20 to 40% too narrow, by our tests, and can be under half the real one."]}, "run_times": {"this_property": ["r²SCAN+rVV10 single point with band energies, 2 runs (9 atoms, 4×4×4 k-mesh): 12 s (bands at 1 k-point) and 16 s (bands at 16 k-points) on 4 vCPUs.", "r²SCAN+rVV10 single point with band energies, 4 runs (9 atoms, 4×4×4 k-mesh): from 9 s (bands at 80 k-points) to 19 s (bands at 320 k-points) on 16 vCPUs (AMD EPYC), summing to 56 s.", "BoltzTraP2, band interpolation and Boltzmann transport (9 atoms, 9 bands, 260 irreducible k-points): 6 s on 4 vCPUs (Intel Xeon).", "Together these used 17 vCPU-minutes."]}}